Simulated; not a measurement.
{"material": "amorphous SiO₂/largely crystalline HfO₂ with an oxide layer of 75% In and 25% Sr", "family": "dipole layers between amorphous silica and largely crystalline hafnia", "design": {"dopant": "In", "codopant": "Sr", "share": 25}, "added_cations_1e14_per_cm2": {"In": 5.44, "Sr": 1.81}, "method": "Learned potentials made this structure. NEP89 quenched the two films, and PET-MAD relaxed them, and then, with every mass set to 25 u, melted the middle of the stack at 5000 K, held it at 3200 K for 4.5 ps, cooled it to 1400 K in 9 ps and then to 100 K, and relaxed it. r²SCAN at 500 eV (PAW, Γ point, dipole correction) then relaxed it for up to 12 steps, towards 0.12 eV/Å. Atoms tagged 0 stayed where the potentials put them, and those tagged 2 moved as one body. The undoped stacks' and crystalline oxides' values were calculated beforehand in the DFT code, with the same PAW files. A threshold shift is the vacuum step of a blank, which is the same stack with a layer of HfO₂, less this stack's.", "check_against_measurements": "This method missed its check: for six elements, differences between mean shifts were 0.32 V off, where 0.25 was allowed and predicting no change gives 0.44. That supports a large change's direction, and not its size. The other quantities are unchecked. No measured shift was compared for In. Measured with Sr alone, in other stacks: the most negative of five caps of unknown dose (Kirsch et al., Applied Physics Letters, 2008), whose shifts were 0.25 to 0.6 V in size (Sivasubramani et al., VLSI Symposium 2007).", "limits": "There is no silicon channel, gate metal or fixed charge, and the layer was put at the interface by hand. The potentials have no explicit long-range electrostatics. PET-MAD's energies favour large dipoles more than r²SCAN's do, so it probably exaggerates differences between layers. The slab's free faces can set its gap. The melt's height is fixed by an assumed volume for each oxide, which the added thickness mostly repeats.", "note": "This is one small glass. Its step scatters from glass to glass by 0.6 to 1.2 V, depending on the layer, so only the mean of many is a prediction. A state's shares are as the DFT code divides it among the atoms, and another division would give other shares.", "zero_of_the_shifts": "The blank only adds HfO₂ to HfO₂, which should shift nothing, yet its vacuum step lies 0.26 ± 0.05 V from that of the stack with no layer, for an unknown cause. So the zero of these shifts is unsure by about that much, and those from the blank were mostly more negative than the measured ones.", "threshold_shift_of_all_cells_V": {"mean": -0.549, "standard_error": 0.076, "cells": 127, "mean_from_the_stack_with_no_layer": -0.278}, "r2SCAN": {"vacuum_step_hafnia_less_silica_eV": -2.304, "slab_gap_eV": 2.481, "highest_filled_state_shares": {"O": 0.94, "Si": 0.05, "Hf": 0.0, "In": 0.0, "Sr": 0.01}, "lowest_empty_state_shares": {"O": 0.58, "Si": 0.04, "Hf": 0.08, "In": 0.29, "Sr": 0.01}, "threshold_shift_V": 0.696, "largest_force_left_eV_per_angstrom": 0.105, "dopants": {"In": {"effective_coordination_number": 4.88, "oxygen_bond_angstrom": 2.126, "share_of_its_oxygens_on_Si": 0.61, "share_of_its_oxygens_on_Hf": 0.64}, "Sr": {"effective_coordination_number": 3.94, "oxygen_bond_angstrom": 2.496, "share_of_its_oxygens_on_Si": 0.89, "share_of_its_oxygens_on_Hf": 0.22}}, "Si_O_Si_bridges": 37, "oxygens_on_one_Si": 22, "O_O_bonds": 0}, "structure_from_the_learned_potentials": {"cell_angstrom": [10.5, 10.5, 29.0], "elements": "O O O Si O Si O Si O O O Si Si O Si O Si O O Si O O O Si Si O O O Si Si O Si O Si O Si O Si O Si O O Si O Si O O O O Si O O O O O O O O O O Si O Si O Si O O O O O Si O Hf Hf O Hf O O O O O O Hf O Hf Hf O Hf O Hf O O O O O Hf Hf Hf O O Hf O Hf O O O O Hf Hf O O O Hf O O O Hf O O Hf O O O Hf O O O O O O Hf O Hf O O O Hf O O Hf O O Hf O O O In In In In O O O Sr O O Sr O In O O O In", "tags": "1110100110100011111010010000001110010101011001001011010100111100100011102221121221221211112211121112121211212121221211222122212121112122121212211111111111111111111", "positions_angstrom": [[2.261, 5.497, 9.763], [0.812, 4.259, 11.438], [4.331, 0.678, 9.857], [3.048, 6.274, 8.52], [8.3, 6.583, 11.728], [3.704, 4.766, 6.055], [3.866, 1.414, 7.566], [2.911, 1.365, 10.335], [9.599, 0.184, 14.764], [5.513, 8.206, 5.44], [3.783, 8.224, 14.372], [8.765, 9.824, 6.373], [5.03, 0.634, 8.382], [2.208, 0.648, 5.616], [2.626, 1.144, 13.494], [7.912, 2.189, 18.715], [5.647, 7.214, 9.105], [7.794, 10.216, 11.671], [10.029, 0.946, 12.194], [8.962, 6.721, 6.564], [10.031, 8.792, 12.855], [8.94, 5.704, 7.844], [10.147, 10.12, 5.529], [10.38, 10.204, 13.402], [7.987, 1.631, 8.36], [7.657, 6.452, 5.594], [0.04, 3.918, 9.001], [5.44, 9.821, 7.491], [5.764, 9.775, 5.884], [8.961, 4.293, 8.64], [1.672, 0.478, 9.894], [7.546, 0.691, 18.198], [2.493, 2.871, 9.848], [3.611, 1.467, 5.965], [2.461, 5.691, 5.452], [5.378, 8.295, 14.871], [8.666, 0.412, 7.563], [8.887, 4.492, 14.504], [1.766, 6.825, 7.699], [0.956, 9.639, 9.293], [6.324, 6.992, 7.638], [3.294, 5.334, 15.498], [7.995, 5.015, 11.605], [6.371, 1.542, 8.432], [6.106, 6.777, 6.032], [8.582, 1.568, 9.904], [8.414, 3.063, 7.71], [5.112, 5.533, 5.629], [1.507, 8.318, 9.924], [1.471, 6.856, 6.09], [6.392, 8.3, 9.972], [9.905, 9.83, 9.918], [4.819, 0.511, 5.288], [6.49, 4.587, 12.016], [8.879, 8.308, 6.969], [8.29, 4.455, 10.114], [3.632, 4.993, 7.676], [3.628, 3.132, 5.643], [3.071, 9.836, 17.697], [7.446, 4.054, 15.07], [9.026, 0.311, 10.855], [8.652, 10.107, 17.694], [1.202, 9.896, 6.035], [1.726, 8.403, 5.555], [5.238, 5.539, 11.566], [1.096, 9.805, 7.639], [4.09, 7.516, 8.719], [7.354, 10.024, 5.556], [5.452, 5.793, 9.974], [3.047, 1.419, 11.972], [1.41, 4.094, 9.936], [10.402, 6.494, 5.822], [4.097, 9.372, 23.278], [9.354, 9.368, 23.29], [5.243, 0.619, 23.712], [2.914, 9.679, 15.696], [6.35, 0.867, 17.148], [0.317, 2.367, 21.893], [6.676, 4.358, 20.078], [5.569, 5.871, 21.892], [5.24, 4.122, 23.707], [5.265, 3.744, 16.921], [4.093, 5.869, 23.277], [8.099, 2.368, 21.707], [6.4, 5.29, 16.33], [1.434, 0.619, 22.175], [1.66, 6.425, 13.57], [0.689, 5.828, 19.213], [1.31, 3.853, 20.004], [1.027, 2.604, 16.261], [0.32, 9.369, 21.894], [8.095, 5.871, 21.706], [7.005, 10.261, 19.463], [1.828, 0.717, 20.052], [5.094, 6.089, 17.883], [1.429, 7.618, 22.171], [3.572, 6.217, 13.734], [2.892, 2.422, 19.544], [10.422, 2.265, 17.829], [2.803, 0.624, 23.65], [3.414, 4.843, 17.405], [10.496, 7.614, 23.705], [4.571, 6.383, 19.773], [5.239, 7.62, 23.708], [5.745, 6.736, 15.103], [0.94, 5.329, 17.204], [8.057, 0.62, 23.668], [9.138, 9.336, 19.667], [4.094, 2.369, 23.279], [4.574, 1.332, 19.246], [2.842, 5.866, 21.688], [6.531, 7.296, 20.066], [1.431, 4.117, 22.172], [2.848, 9.38, 21.69], [5.064, 9.21, 16.201], [5.574, 9.372, 21.898], [7.924, 5.894, 19.493], [9.603, 0.642, 20.196], [2.8, 4.121, 23.646], [9.351, 2.365, 23.289], [0.314, 5.866, 21.889], [2.723, 6.086, 18.819], [8.054, 7.62, 23.663], [6.685, 4.12, 22.189], [10.496, 4.116, 23.707], [3.827, 0.679, 14.488], [2.847, 2.367, 21.689], [1.517, 0.723, 16.151], [2.8, 7.621, 23.64], [4.126, 8.347, 19.527], [2.223, 9.294, 19.469], [7.809, 5.697, 17.544], [9.349, 5.866, 23.288], [9.46, 7.254, 19.438], [8.053, 4.119, 23.663], [8.103, 9.377, 21.707], [9.802, 2.554, 19.677], [0.001, 0.616, 23.71], [1.392, 7.587, 20.153], [6.689, 0.621, 22.192], [6.396, 9.069, 13.9], [5.574, 2.37, 21.899], [6.684, 7.62, 22.19], [5.254, 6.966, 12.383], [4.095, 4.079, 19.467], [8.886, 4.214, 12.813], [0.208, 2.934, 12.792], [5.86, 2.96, 18.782], [0.743, 6.484, 15.429], [5.104, 9.876, 18.354], [1.552, 10.385, 13.604], [0.397, 9.342, 18.551], [9.496, 4.58, 19.588], [6.452, 0.869, 14.684], [2.568, 2.977, 17.512], [9.33, 5.976, 14.877], [0.378, 7.043, 11.489], [1.835, 2.459, 14.075], [7.02, 8.302, 11.937], [3.911, 4.906, 12.244], [10.09, 3.416, 14.875], [1.253, 8.461, 15.868], [10.4, 9.942, 16.579]]}, "structure_after_r2SCAN": {"cell_angstrom": [10.5, 10.5, 29.0], "elements": "O O O Si O Si O Si O O O Si Si O Si O Si O O Si O O O Si Si O O O Si Si O Si O Si O Si O Si O Si O O Si O Si O O O O Si O O O O O O O O O O Si O Si O Si O O O O O Si O Hf Hf O Hf O O O O O O Hf O Hf Hf O Hf O Hf O O O O O Hf Hf Hf O O Hf O Hf O O O O Hf Hf O O O Hf O O O Hf O O Hf O O O Hf O O O O O O Hf O Hf O O O Hf O O Hf O O Hf O O O In In In In O O O Sr O O Sr O In O O O In", "tags": "1110100110100011111010010000001110010101011001001011010100111100100011102221121221221211112211121112121211212121221211222122212121112122121212211111111111111111111", "positions_angstrom": [[2.252, 5.506, 9.752], [0.862, 4.227, 11.404], [4.317, 0.652, 9.841], [3.048, 6.274, 8.52], [8.277, 6.543, 11.677], [3.704, 4.766, 6.055], [3.866, 1.414, 7.566], [2.903, 1.38, 10.256], [9.646, 0.198, 14.596], [5.513, 8.206, 5.44], [3.785, 8.18, 14.167], [8.765, 9.824, 6.373], [5.03, 0.634, 8.382], [2.208, 0.648, 5.616], [2.64, 1.105, 13.377], [7.897, 2.097, 18.432], [5.648, 7.216, 9.082], [7.809, 10.189, 11.631], [10.065, 0.879, 12.071], [8.962, 6.721, 6.564], [10.05, 8.72, 12.78], [8.94, 5.704, 7.844], [10.147, 10.12, 5.529], [10.414, 10.151, 13.263], [7.987, 1.631, 8.36], [7.657, 6.452, 5.594], [0.04, 3.918, 9.001], [5.44, 9.821, 7.491], [5.764, 9.775, 5.884], [8.961, 4.293, 8.64], [1.63, 0.514, 9.871], [7.519, 0.603, 17.904], [2.515, 2.879, 9.741], [3.611, 1.467, 5.965], [2.461, 5.691, 5.452], [5.37, 8.22, 14.7], [8.666, 0.412, 7.563], [8.855, 4.39, 14.348], [1.766, 6.825, 7.699], [0.974, 9.64, 9.276], [6.324, 6.992, 7.638], [3.332, 5.262, 15.236], [7.96, 4.982, 11.547], [6.371, 1.542, 8.432], [6.106, 6.777, 6.032], [8.591, 1.555, 9.891], [8.414, 3.063, 7.71], [5.112, 5.533, 5.629], [1.571, 8.351, 9.925], [1.471, 6.856, 6.09], [6.392, 8.315, 9.934], [9.901, 9.774, 9.86], [4.819, 0.511, 5.288], [6.463, 4.555, 11.97], [8.879, 8.308, 6.969], [8.241, 4.42, 10.07], [3.632, 4.993, 7.676], [3.628, 3.132, 5.643], [3.06, 9.784, 17.499], [7.424, 3.888, 14.879], [9.031, 0.267, 10.788], [8.623, 10.008, 17.433], [1.202, 9.896, 6.035], [1.726, 8.403, 5.555], [5.231, 5.493, 11.453], [1.096, 9.805, 7.639], [4.09, 7.516, 8.719], [7.354, 10.024, 5.556], [5.506, 5.758, 9.88], [3.053, 1.468, 11.882], [1.431, 4.087, 9.894], [10.402, 6.494, 5.822], [4.086, 9.288, 22.978], [9.343, 9.284, 22.99], [5.233, 0.536, 23.412], [2.915, 9.593, 15.503], [6.33, 0.777, 16.857], [0.307, 2.284, 21.594], [6.658, 4.287, 19.783], [5.558, 5.787, 21.593], [5.229, 4.038, 23.408], [5.238, 3.642, 16.655], [4.082, 5.785, 22.978], [8.089, 2.284, 21.408], [6.375, 5.197, 16.067], [1.424, 0.536, 21.876], [1.595, 6.388, 13.372], [0.689, 5.73, 18.925], [1.312, 3.772, 19.718], [1.01, 2.52, 16.044], [0.31, 9.285, 21.595], [8.084, 5.787, 21.407], [6.987, 10.202, 19.2], [1.806, 0.645, 19.775], [5.094, 5.984, 17.613], [1.419, 7.534, 21.872], [3.508, 6.196, 13.508], [2.884, 2.326, 19.251], [10.403, 2.115, 17.597], [2.793, 0.54, 23.351], [3.408, 4.749, 17.12], [10.486, 7.53, 23.406], [4.562, 6.259, 19.493], [5.228, 7.536, 23.409], [5.773, 6.67, 14.872], [0.908, 5.223, 16.925], [8.047, 0.536, 23.369], [9.102, 9.254, 19.399], [4.083, 2.285, 22.98], [4.571, 1.238, 18.994], [2.832, 5.782, 21.389], [6.534, 7.214, 19.771], [1.42, 4.034, 21.873], [2.838, 9.296, 21.391], [5.014, 9.037, 16.073], [5.564, 9.288, 21.599], [7.93, 5.81, 19.188], [9.576, 0.545, 19.961], [2.789, 4.037, 23.347], [9.341, 2.281, 22.99], [0.304, 5.782, 21.59], [2.715, 5.989, 18.529], [8.044, 7.536, 23.364], [6.674, 4.036, 21.89], [10.486, 4.032, 23.408], [3.847, 0.617, 14.343], [2.836, 2.283, 21.39], [1.551, 0.651, 15.962], [2.79, 7.538, 23.341], [4.102, 8.221, 19.282], [2.204, 9.207, 19.211], [7.806, 5.598, 17.248], [9.338, 5.782, 22.989], [9.451, 7.169, 19.147], [8.043, 4.035, 23.364], [8.093, 9.293, 21.408], [9.765, 2.45, 19.418], [-0.01, 0.533, 23.411], [1.378, 7.486, 19.863], [6.678, 0.537, 21.893], [6.39, 9.051, 13.783], [5.563, 2.286, 21.6], [6.673, 7.537, 21.89], [5.212, 6.93, 12.237], [4.088, 3.985, 19.202], [8.872, 4.125, 12.672], [0.203, 2.85, 12.653], [5.848, 2.863, 18.5], [0.644, 6.451, 15.196], [5.097, 9.759, 18.142], [1.586, 10.326, 13.436], [0.373, 9.278, 18.324], [9.486, 4.485, 19.316], [6.461, 0.906, 14.383], [2.556, 2.897, 17.258], [9.234, 5.896, 14.698], [0.329, 7.001, 11.32], [1.824, 2.401, 13.962], [7.025, 8.267, 11.874], [3.89, 4.842, 12.071], [10.071, 3.346, 14.712], [1.251, 8.385, 15.683], [10.416, 9.905, 16.376]]}, "run_times": ["melt and quench of 2 cells with the learned potential PET-MAD, 64 runs (163 atoms): 2,027 to 4,912 s each on 4 vCPUs (AMD EPYC, Intel Xeon).", "r²SCAN relaxation, 127 runs (163 atoms): 136 to 1,043 s each on 16 vCPUs (AMD EPYC, Intel Xeon).", "HSE06 single point, 4 runs (163 atoms): 420 to 833 s each on 16 vCPUs (AMD EPYC, Intel Xeon)."]}